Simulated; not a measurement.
{"formula": "Mg2Sn", "space_group": "Pnma", "property": "optical response and colour of a metal", "method": {"name": "r²SCAN", "program": "dft", "known_error": "In our tests on 21 metals, its reflectance near 633 nm missed the measured one by 4 percentage points in the median, but by 19 to 28 in copper, TiN and AuAl₂, and in an earlier test by 38 in VN."}, "notes": ["The spectrum is that of independent particles, without local fields or spin–orbit coupling. The free electrons' damping isn't calculated, but taken as 0.1 eV. The transitions between bands are smeared by 0.1 eV, and their lifetimes, which would smooth peaks and dips, are left out.", "A reflectance is a flat surface's at normal incidence, and the colour is that of its mirror reflection in daylight. They and ε are means over polarisations. The film is free-standing and has that mean ε, and the sunlight is AM1.5G. The sphere is far smaller than the wavelength, and a value for a range is a mean over photon energy.", "The lowest plasmon is taken as the first energy at which ε₁ rises through zero with an ε₂ under 2, or under 5 if that zero is sharp. The strongest peak of energy loss can lie far higher."], "structure": {"cell": {"a": 7.506, "b": 4.467, "c": 8.504}, "sites": [["Mg", "4c", 0.0396, 0.25, 0.1675], ["Mg", "4c", 0.1345, 0.25, 0.5554], ["Sn", "4c", 0.249, 0.25, 0.8697]], "relaxed_in": "r²SCAN", "starting_structure": "a calculated one from the Alexandria database"}, "values": {"unscreened_plasma_energy_of_free_electrons_eV": 3.15, "least_unscreened_plasma_energy_over_polarisations_eV": 2.77, "polarisation_of_plasmon_and_onset": "along b", "lowest_plasmon_eV": 0.71, "interband_onset_eV": null, "width_of_clear_window_above_plasmon_eV": 0.0, "reflectance_percent": {"450 nm": 69, "550 nm": 62, "633 nm": 58, "650 nm": 57}, "permittivity_at_633_nm": {"ε1": 19, "ε2": 34}, "interband_ε2": {"0.5 eV": 8.2, "0.75 eV": 4.7, "1 eV": 11, "1.25 eV": 18, "1.5 eV": 20, "2 eV": 34, "3 eV": 23, "5 eV": 3.5}, "colour_CIELAB": {"L*": 83, "a*": -2, "b*": -6, "C*": 6}, "sunlight_absorbed_by_an_opaque_piece_percent": 44, "daylight_through_a_10_nm_film_percent": 10, "width_of_hyperbolic_range_eV": 0.03, "absorption_of_a_small_sphere_in_water_um2_per_um3": {"400 to 700 nm": 6.7, "700 to 1350 nm": 2.1}, "mean_interband_ε2_from_800_to_2500_nm": 12}, "ground_state": {"method": "r²SCAN", "program": "dft", "energy_above_hull_meV_per_atom": 76, "magnetic_order": "none"}, "notes_on_the_results": {"notes": ["The free electrons' plasma energy is 3.15 eV (3.3 along a, 3.4 along b and 2.8 along c). The plasmon is given for light polarised along b, where the crystal conducts best. With the transitions between bands, the lowest plasmon lies at 0.71 eV, where that polarisation's ε₁ rises through zero and ε₂, with the free electrons' part, is 4.7. With such a loss a zero counts only if its width is under a fifth of its energy, and this one's width is 0.10 eV, which depends on the assumed damping. By axis, the lowest plasmons are: none under 8 eV (a zero at 0.60 eV is too damped) along a, 0.71 eV along b and none under 8 eV (a zero at 0.56 eV is too damped) along c.", "Up to 8 eV, the mean ε₂ of the transitions between bands has a local peak of 44 at 2.4 eV. For light polarised along b, the ε₂ of the transitions between bands is already over 1 at 0.3 eV, the lowest energy that is looked at, so no onset is given. It is over 1 at the plasmon, so no clear window, in which it would stay under 1, opens there.", "At 633 nm, depending on the polarisation, it reflects 61% along a, 57% along b and 55% along c, a contrast of 7 points by the unrounded values.", "Between 0.5 and 5 eV, a small sphere of it in water absorbs with its most prominent peak at 0.68 eV, where its cross-section for each volume is 6.0 μm² per μm³ and ε is −3.2 + 5.4i for the polarisation that absorbs most. By 5 eV that cross-section has risen further, to 83. The sphere's plasmon needs ε₁ near −3.5 and a small ε₂.", "From 2.28 eV to 2.52 eV, ε₁ is negative for one polarisation and positive for another, and that is the widest of several such stretches. But to count as hyperbolic it has to be larger in size than ε₂ in both, and no such range is 0.05 eV wide. Within that stretch it comes nearest at 2.42 eV, where ε is −6.5 + 38i along a, 1.1 + 48i along b and 8.7 + 46i along c.", "The remaining notes are on the crystal's structure and ground state.", "The crystal lies 76 meV per atom above another structure of this formula, a measured one (COD 1537878) in space group Fm-3m."]}, "run_times": {"this_property": ["r²SCAN single point with independent-particle optics (12 atoms, 224 k-points, 112-point k-mesh for the optics, 150 bands, k·p interpolation between the k-points): 3.4 min on 4 vCPUs (Intel Xeon)."]}}